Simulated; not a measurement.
{"formula": "PdP3O9", "space_group": "Cc", "property": "relaxed structure and formation energy", "method": {"name": "r²SCAN", "program": "dft", "known_error": "On oxides and halides in our tests, it missed measured formation enthalpies by 0.07 eV per atom and volumes by 1% on average. Its competing phases and elements may have used any of our builds. Put on one zero, their energies agreed within 0.13 meV per atom in nine of ten, but about one magnetic run in fifty ended in another state."}, "notes": ["A learned potential took the relaxation's first steps, and DFT finished it. No distortion of lower symmetry was looked for, except any that an order of spins or orbitals brings, so the crystal may be unstable against one.", "The hull is built from a list of measured and predicted phases of these elements, in the same method. Most of those were relaxed by a learned potential and then loosely by DFT, which in a few left the potential's cell as it was.", "In our tests the cohesive energies of 22 transition metals missed by 0.4 eV per atom on average, and a compound carries its elements' errors in proportion.", "A label such as P1 counts that element's sites, in the structure's order.", "The formation energy is relative to fcc Pd (ferromagnetic in r²SCAN, unlike the real metal; the moments lower that metal by about 10 meV per Pd atom), black P (measured enthalpies usually start from red P or else from white P, which lies higher) and O₂ molecules.", "r²SCAN can choose the wrong magnetic order, or give one to a crystal that really has none."], "caution": "Some of these results are doubtful; see the notes after them.", "structure": {"cell": {"a": 13.414, "b": 6.46, "c": 9.552, "beta": 128.98}, "sites": [["Pd", "4a", 0, 0.2414, 0], ["P", "4a", 0.1335, 0.0996, 0.8131], ["P", "4a", 0.2421, 0.4415, 0.7337], ["P", "4a", 0.3613, 0.0809, 0.6811], ["O", "4a", 0.0204, 0.1068, 0.8067], ["O", "4a", 0.127, 0.039, 0.1803], ["O", "4a", 0.1535, 0.4144, 0.0801], ["O", "4a", 0.1628, 0.3238, 0.7795], ["O", "4a", 0.2638, 0.0544, 0.0071], ["O", "4a", 0.2763, 0.2767, 0.6466], ["O", "4a", 0.3572, 0.4728, 0.4089], ["O", "4a", 0.3853, 0.0291, 0.3395], ["O", "4a", 0.4734, 0.139, 0.694]], "relaxed_in": "r²SCAN", "before_relaxation": {"source": "a calculated one from the Alexandria database", "space_group": "Cc", "cell": {"a": 13.647, "b": 6.535, "c": 9.722, "beta": 129.04}, "sites": [["Pd", "4a", 0, 0.2423, 0], ["P", "4a", 0.1349, 0.0982, 0.8152], ["P", "4a", 0.243, 0.4396, 0.7352], ["P", "4a", 0.361, 0.0816, 0.6804], ["O", "4a", 0.0229, 0.1091, 0.809], ["O", "4a", 0.1274, 0.0415, 0.1836], ["O", "4a", 0.1534, 0.4187, 0.082], ["O", "4a", 0.1663, 0.3209, 0.7835], ["O", "4a", 0.2639, 0.0521, 0.0074], ["O", "4a", 0.2764, 0.2756, 0.6478], ["O", "4a", 0.3578, 0.4749, 0.4083], ["O", "4a", 0.3853, 0.029, 0.3375], ["O", "4a", 0.4719, 0.1401, 0.6926]]}}, "values": {"formation_energy_eV_per_atom": -1.866, "energy_above_hull_meV_per_atom": 22, "cohesive_energy_eV_per_atom": 4.93, "band_gap_eV": 0.92, "gap_is_direct": false, "least_direct_gap_eV": 0.94, "density_g_per_cm3": 3.54, "volume_Å3_per_atom": 12.37, "magnetic_order": "ferromagnetic", "kind_of_order_is_decided_in_this_method": false, "net_moment_μB_per_formula_unit": 1.0, "dimensions_of_bonding": 3, "is_polar": true, "nearest_neighbours_Å": {"P–O": 1.48, "Pd–O": 1.97}, "neighbours": {"Pd": "6 O at 1.97 to 2.23 Å [PdO₆ octahedron, uneven bonds, angles 84 to 99°]", "P1, P2 and P3": "4 O at 1.48 to 1.59 Å", "O1, O3, O7 and O8": "1 P at 1.48 to 1.51 Å and 1 Pd at 1.99 to 2.21 Å (P–O–Pd 130 to 139°)", "O2": "1 P at 1.51 Å and 1 Pd at 1.97 Å (P–O–Pd 134°)", "O4, O5 and O6": "2 P at 1.58 to 1.59 Å (142 to 155° apart)", "O9": "1 P at 1.48 Å and 1 Pd at 2.23 Å (P–O–Pd 135°)"}, "lowest_mixture_of_other_formulas": [{"formula": "PdP2O7", "space_group": "P2_1/c", "share_of_atoms": 0.385, "formation_energy_eV_per_atom": -1.712, "structure_is_by_analogy": true}, {"formula": "PdP2O6", "space_group": "Pmna", "share_of_atoms": 0.346, "formation_energy_eV_per_atom": -1.869, "structure_is_from": "the Materials Project"}, {"formula": "P2O5", "space_group": "Pnma", "share_of_atoms": 0.269, "formation_energy_eV_per_atom": -2.118, "structure_is_from": "the Materials Project"}], "energy_above_that_mixture_meV_per_atom": 10}, "notes_on_the_results": {"notes": ["Through its 6 O, Pd shares corners with 6 P. Through its 4 O, each P shares corners with 2 Pd and 2 P (P–O–P 142 to 155°).", "The crystal lies 22 meV per atom above another structure of this formula, one built by analogy with a form of IrP₃O₉, in space group P-1. That structure has a formation energy of −1.888 eV per atom and 14.0 Å³ per atom, and is listed with 26 atoms in its primitive cell. On its own mesh of k-points, that structure's gap is 1.1 eV in r²SCAN (a full calculation may find another magnetic order, and a gap that differs by about 1 eV).", "The magnetic order is undecided, since the lowest states are too close to rank with confidence.", "The gap depends on the order: in r²SCAN and on the same k-points, another state, with opposed spins and no net moment, has a gap that is 0.13 eV wider.", "The band gap is indirect, from Γ to a point near k = (0.59, 0, −0.51). Both edges of the gap belong to the majority spin. The least direct gap within one spin lies at Γ. Here k is in the reciprocal axes of the conventional cell.", "Without a U, the gap in r²SCAN of a compound with moments on an open d shell can be several times too narrow."]}, "run_times": {"relaxation_and_ground_state": ["The learned potential PET-MAD, first guess at the structure, which DFT may not use (26 atoms): 21 s on 4 vCPUs (AMD EPYC).", "r²SCAN single point, 20 runs (spin-polarised): from 11 s (26 atoms, 36 k-points) to 97 s (52 atoms, 72 k-points) on 16 vCPUs (AMD EPYC), summing to 9.4 min.", "r²SCAN single point (26 atoms, 60 k-points, light settings): 27 s on 4 vCPUs (AMD EPYC).", "r²SCAN relaxation (26 atoms, 60 k-points, spin-polarised, 7 steps): 32 s on 16 vCPUs (AMD EPYC).", "r²SCAN single point with band energies, 2 runs (26 atoms, 144 k-points, spin-polarised): 36 s (bands at 32 k-points) and 75 s (bands at 113 k-points) on 16 vCPUs (AMD EPYC).", "Together these used 3.2 vCPU-hours."]}}